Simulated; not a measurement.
{"formula": "Y3CuSnS7", "space_group": "P6_3", "property": "electric field gradients and quadrupole couplings", "method": {"name": "r²SCAN", "program": "dft", "known_error": "In our tests on 74 crystals, 83 quadrupole couplings of various elements lay typically 10% from the measured ones, and within 25% four times in five, though small ones can be far off."}, "notes": ["The gradients are for atoms at rest. Vzz is the tensor's principal value of largest size. A coupling is the size of eQVzz/h, for the isotope's tabulated quadrupole moment Q (Stone, IAEA, INDC(NDS)-0833, 2021). A site's number counts its element's sites in the structure's order.", "Spin–orbit coupling is left out, which can move the gradients at and beside Sn. In our tests it moved some heavy elements' by next to nothing, and Bi's in Bi₂Se₃ by over half.", "The remaining notes are on the crystal's structure and ground state.", "r²SCAN puts Cu's and Ag's filled d levels too high, so such a compound's gap is typically 0.6 to 1.1 eV too narrow, and can close."], "values": {"sites": {"Y": {"Vzz_1e21_V_per_m2": -5.2, "asymmetry": 0.21}, "Cu": {"Vzz_1e21_V_per_m2": 9.59, "asymmetry": 0.0, "Vzz_axis": "along c", "isotope": "63Cu", "quadrupole_coupling_size_MHz": 51.0, "highest_NQR_line_MHz": 25.5}, "Sn": {"Vzz_1e21_V_per_m2": -3.27, "asymmetry": 0.0}, "S1": {"Vzz_1e21_V_per_m2": 14.0, "asymmetry": 0.0, "isotope": "33S", "quadrupole_coupling_size_MHz": 23.5, "highest_NQR_line_MHz": 11.7}, "S2": {"Vzz_1e21_V_per_m2": 11.2, "asymmetry": 0.11, "isotope": "33S", "quadrupole_coupling_size_MHz": 18.8, "highest_NQR_line_MHz": 9.43}, "S3": {"Vzz_1e21_V_per_m2": 2.98, "asymmetry": 0.39, "isotope": "33S", "quadrupole_coupling_size_MHz": 5.01, "highest_NQR_line_MHz": 2.57}}}, "structure": {"cell": {"a": 9.736, "c": 6.26}, "sites": [["Y", "6c", 0.1526, 0.3602, 0], ["Cu", "2a", 0, 0, 0.3846], ["Sn", "2b", "1/3", "2/3", 0.5648], ["S", "2b", "1/3", "2/3", 0.1841], ["S", "6c", 0.0831, 0.5613, 0.745], ["S", "6c", 0.1161, 0.2607, 0.4173]], "relaxed_in": "r²SCAN", "starting_structure": "a calculated one from the Materials Project"}, "ground_state": {"method": "r²SCAN", "program": "dft", "energy_above_hull_meV_per_atom": 15, "magnetic_order": "none"}, "notes_on_the_results": {"notes": ["By Löwdin's projections, Cu's d orbitals hold 9.75 electrons, and dxy + dx²−y² − (dxz + dyz)/2 − dz² is −0.09, with z along the axis of Vzz. These counts move charge from anions to cations, so they compare only between sites with like neighbours, and to about 0.03 electron. A positive imbalance makes Vzz more positive, but uneven p orbitals, which aren't counted, often outweigh it."]}, "run_times": {"this_property": ["r²SCAN single point with electric field gradients (24 atoms, 96 k-points): 32 s on 4 vCPUs (AMD EPYC).", "r²SCAN single point (24 atoms, 96 k-points): 45 s on 4 vCPUs (AMD EPYC).", "Together these used 5.1 vCPU-minutes."]}}